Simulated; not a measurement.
{"formula": "Rb2KTcO4", "space_group": "I-4", "property": "effective masses", "method": {"name": "r²SCAN without spin–orbit coupling or phonons, as the bare bands' conductivity masses, averaged over each edge's carriers at 300 K", "program": "The DFT code and BoltzTraP2 26.3.1"}, "notes": ["A carrier's mass is the harmonic mean over directions.", "The distance to the next band is the least at one k-point, among the states within 0.1 eV of the edge.", "Coordinates of k are in the reciprocal axes of the conventional cell."], "caution": "Some of these results are doubtful; see the notes after them.", "structure": {"cell": {"a": 6.395, "c": 7.863}, "sites": [["Rb", "2a", 0, 0, 0], ["Rb", "2c", 0, 0.5, 0.25], ["K", "2b", 0, 0, 0.5], ["Tc", "2d", 0, 0.5, 0.75], ["O", "8g", 0.1788, 0.2998, 0.6764]], "relaxed_in": "r²SCAN", "starting_structure": "a calculated one from the Alexandria database"}, "values": {"electron_mass_mₑ": 2.0, "electron_masses_by_direction_mₑ": {"in the ab plane": 1.8, "along c": 3.0}, "electron_density_of_states_mass_mₑ": 1.9, "effective_density_of_conduction_states_at_300_K_per_cm3": 6.8e+19, "conduction_bottom_at": "zone-boundary point k = (0, 0, 1)", "distance_to_the_next_conduction_band_eV": 0.65, "hole_mass_mₑ": 11, "hole_masses_by_direction_mₑ": {"in the ab plane": 13, "along c": 7.7}, "hole_density_of_states_mass_mₑ": 20, "effective_density_of_valence_states_at_300_K_per_cm3": 2.2e+21, "valence_top_at": "Γ", "distance_to_the_next_valence_band_eV": 2.25}, "ground_state": {"method": "r²SCAN", "program": "dft", "energy_above_hull_meV_per_atom": 21, "magnetic_order": "none"}, "notes_on_the_results": {"notes": ["The gap of these bands, 1.08 eV, is well under HSE06's with spin–orbit coupling, 2.21, so their edges may be other states than the real ones, or have other shapes.", "The remaining notes are on the crystal's structure and ground state.", "At its size, the gap in r²SCAN is typically 20 to 40% too narrow, by our tests, and can be under half the real one."], "on_the_method": {"known_error": "We have no test on bands as narrow as its holes', whose masses depend strongly on the functional, and whose real carriers often hop as small polarons."}}, "run_times": {"this_property": ["r²SCAN single point with band energies, 2 runs (8 atoms, 4×4×4 k-mesh): 9 s (bands at 24 k-points) and 11 s (bands at 52 k-points) on 4 vCPUs (Intel Xeon).", "r²SCAN single point with band energies, 3 runs (8 atoms, 4×4×4 k-mesh): from 8 s (bands at 295 k-points) to 15 s (bands at 320 k-points) on 16 vCPUs (Intel Xeon), summing to 35 s.", "BoltzTraP2, band interpolation and Boltzmann transport (8 atoms, 3 bands, 331 irreducible k-points): 8 s on 4 vCPUs (Intel Xeon).", "Together these used 11 vCPU-minutes."]}}